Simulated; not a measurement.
{"formula": "Sc2HfCo5B2", "space_group": "P4/mbm", "property": "magnetic moments under pressure", "method": {"name": "r²SCAN, from cells of slightly less and more volume with the shape and atoms relaxed, at 0 K", "program": "dft", "known_error": "In our tests of r²SCAN on three strongly magnetic metals, the net moment's fall with pressure was within 12% of the measured one in two of them, but three times too small in YFe₂, and in 29 crystals whose d ln m/d ln V was 1 or more, another meta-GGA found no magnetic order in half, and typically differed by a factor of two in the rest."}, "notes": ["The values leave out spin–orbit coupling.", "The remaining notes are on the crystal's structure and ground state.", "r²SCAN puts the magnetic metals Cr, Fe and Co too low in energy beside many of their compounds, so one that has been made can seem unstable, most of all where that element is among its competing phases.", "r²SCAN can give a metal moments that are too large, or that the real one lacks, and can choose the wrong order."], "caution": "Some of these results are doubtful; see the notes after them.", "values": {"log_moment_slope_with_log_volume": null, "hydrostatic_bulk_modulus_GPa": 164}, "structure": {"cell": {"a": 8.909, "c": 3.018}, "sites": [["Sc", "4g", 0.1749, 0.6749, 0], ["Hf", "2a", 0, 0, 0], ["Co", "2c", 0, 0.5, 0.5], ["Co", "8j", 0.0698, 0.2299, 0.5], ["B", "4g", 0.3822, 0.8822, 0]], "relaxed_in": "r²SCAN", "starting_structure": "a calculated one from the Alexandria database"}, "ground_state": {"method": "r²SCAN", "program": "dft", "energy_above_hull_meV_per_atom": 36, "magnetic_order": "ferrimagnetic", "kind_of_order_is_decided_in_this_method": false}, "notes_on_the_results": {"notes": ["With 2% less and more volume (steps of 0.02 in ln V), and the shape and atoms relaxed, in the same magnetic order, the pressure changes by +3.30 and −3.28 GPa, which is a bulk modulus of 164 GPa. Each 1% of volume changes a by 0.36% and c by 0.29%.", "The integral of the spin density's size, which is 0.41 μB per atom, changes by −20.89% when squeezed and by +9.15% when stretched, but some spins turn over, so no slope is given.", "Its elastic constants didn't settle whether the structure is mechanically stable, and these results are for it with its symmetry kept."]}, "run_times": {"this_property": ["r²SCAN relaxation in a fixed cell, 7 runs (20 atoms, 352 k-points, spin-polarised): from 49 s (1 step) to 3.0 min (4 steps) on 16 vCPUs, summing to 11 min."]}}